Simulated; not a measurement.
{"film": "amorphous In–Ga oxide (In:Ga = 1:2)", "defect": "an oxygen vacancy", "method": "Plane-wave PAW DFT in VASP 6.6.1, with the potentials In_d, Ga_d_GW, Zn, O and H, at 450 eV, in a periodic amorphous cell of about 72 metal atoms, made self-consistent at the one k-point (¼, ¼, ¼). Each run begins with a rough one in PBEsol, which in a charged cell gives a BRMIX warning, as it starts from neutral atoms. Every run is a single point at a structure that r²SCAN relaxed in our DFT code, in a cell that a learned potential had quenched. A defect's structure is a minimum from a search about one site. It needn't be the lowest there, nor its charge the stable one. The cell has one defect for about 100 O, and a uniform background cancels any charge. Its O are matched to the perfect film's by the least movement, which also names any vacant site, and a distance from the defect is from the nearest of that site and its H. r²SCAN and LAK are meta-GGAs, and HSE06 is a screened hybrid. A shift is a core electron's binding energy, as XPS sees it, less its element's mean in the perfect cell. An initial-state shift has no hole, and is that of the depth of r²SCAN's 1s level, for the metals too. A shift with the hole comes from the cost in total energy of taking an electron from one atom's O 1s, In 3d, Ga 2p or Zn 2p shell and out of the cell, while the valence electrons relax, without spin, and the atoms and the other core electrons are held. That cost less the 1s level's depth is set against its mean over eight O, or two atoms of that metal, drawn at random from the perfect cell, and the difference is added to the initial-state shift. A defect's cell is aligned with the perfect one on the levels of the half of the atoms that lie furthest from the defect. The atoms described are any hydroxyl's O, the nearest metal to any H on metal and, where electrons are trapped, the nearby metal or pair of metals whose spheres gain most s electrons in r²SCAN. Beside an H, those must also match the metals that hold the electrons in our DFT code. If that leaves no O or no metal, the most changed one is added, which is that within 4 Å whose 1s level the defect moves most, up or down. In, Ga and Zn count as bonded to O within 2.65, 2.35 and 2.5 Å, and to H within 2.45, 2.2 and 2.25, and H to O within 1.3.", "film's_making": "The film is modelled by 8 cubic, periodic and stoichiometric cells of 180 atoms, with no surface and no hydrogen of their own. A learned potential cooled each from a melt, at 10 K/ps from 1,900 to 700 K, at no pressure. r²SCAN relaxed the cells to zero pressure, though a cube keeps a shear stress of about 1 GPa, and aged them: it put a vacancy (neutral, and +2) or a proton at each O, or a hydride beside each metal atom, relaxed, undid that and relaxed again, and kept any form that was over 0.04 eV lower with no O–O or metal–metal bond. A wider search can still find lower ones. A sputtered or ALD film isn't made so, and its structure may differ.", "known_errors": "An initial-state shift can have the wrong sign beside a defect: in our first 450 or so defects, r²SCAN's hole added 0.4 to 1.0 eV at a hydroxyl, and took 0.3 to 1.0 eV from a metal with trapped electrons, 0.2 ± 0.1 from a hydride's metal and 0.1 ± 0.2 from an O beside a vacancy. Beside a charged defect that was alone, with no free carriers, the shifts would be roughly 0.2 eV higher for each positive charge and lower for each negative one, which can be 100% of them, and that isn't added. The few drawn atoms leave the zero of the shifts with a hole unsure by about 0.04 eV, or 8% of a shift of 0.5 eV. In five defects' cells, a cutoff of 600 eV or four k-points moved r²SCAN's shifts by at most 0.01 eV, or 2% of their mean size. Between gases, such shifts were within about 5% of those of PySCF with all electrons, though each metal had only two or three gases. No larger cell was tried, and no second code has repeated a film.", "lab_check": "Against hydroxyls' measured O 1s shifts in eight crystalline hydroxides and oxyhydroxides, r²SCAN's were 14% (0.16 eV) off on average, mostly too small, which passes our bar of 25%. LAK's and HSE06's were 12% off. In amorphous InGaZnO₄, ZnGa₂O₄ and ZnAl₂O₄, seven separations of O 1s from a metal's line, less the same in that metal's own oxide, were 92% (0.23 eV) off in r²SCAN, which misses that bar, though the sources themselves scatter by 0.1 to 0.3 eV. The shifts of metal–metal bonds in GaSe and InSe had the right sign and were 33% too small, but are too few for a test. No shift at a vacancy or a hydride was checked.", "series": "XPS shifts: oxygen vacancies in amorphous In–Ga oxide (In:Ga = 1:2)", "cell": {"name": "cell 4, site 93", "atoms_with_no_defect": "In24 Ga48 O108", "side_Å": 13.1, "film's_density_g/cm³": 5.82}, "charge": "+2", "metals_about_the_vacant_site_in_the_perfect_film": "InGa2", "atoms_within_4_Å_of_the_defect_or_described_below,_by_their_numbers_in_this_cell,_xyz_in_Å": "the vacant site: 0.00 0.00 0.00; Ga 43: 1.56 1.40 -0.45; O 161: 2.13 -0.05 1.00; Ga 56: 1.01 -1.29 1.79; O 78: -0.06 0.17 2.55; O 106: 0.45 2.44 0.73; Ga 54: -0.65 1.85 2.06; O 134: 0.68 1.81 -2.12; O 169: -2.44 -1.40 -0.78; O 141: 0.15 -1.79 -2.45; O 171: 1.33 -2.76 0.45; O 155: 2.69 0.23 -1.57; In 6: -3.23 0.29 0.11; O 110: -2.41 1.71 1.48; Ga 67: 1.85 -1.00 -2.65; O 76: -0.54 -2.41 2.35; Ga 35: 0.81 -3.13 -1.32; In 7: -1.86 -2.87 0.73; O 75: -2.85 -1.12 1.73; O 89: 3.14 2.36 0.10", "about_this_form": ["The perfect film here is a lower form of the cell, to which the search for this defect led, though the drawn atoms are the first form's.", "The film doesn't go back once this defect is undone, so its changes include a lasting rearrangement."], "atoms": [{"line": "O 1s of atom 134", "is": "the most changed O within 4 Å", "neighbours_(and_how_many_O_each_metal_has)": "Ga at 1.86 Å (5 O), Ga at 1.93 Å (5 O), In at 2.44 Å (6 O)", "from_the_defect_Å": 2.87, "in_the_perfect_film": "Ga at 1.84 Å (4 O), Ga at 1.88 Å (5 O), In at 2.23 Å (6 O)", "moved_from_there_Å": 0.29, "initial-state_shift_in_r²SCAN_eV": -0.42, "of_which_the_change_from_the_perfect_film_eV": -0.36, "shift_with_the_hole_eV": {"r²SCAN": -0.58, "LAK": -0.58, "HSE06": -0.62}}, {"line": "In 3d of atom 6", "is": "the most changed metal within 4 Å", "neighbours": "O at 2.04, 2.07, 2.14, 2.18 and 2.38 Å; nearest metal Ga at 2.91 Å", "from_the_defect_Å": 3.25, "in_the_perfect_film": "O at 2.05, 2.10, 2.11, 2.12 and 2.22 Å; nearest metal Ga at 3.18 Å", "moved_from_there_Å": 1.11, "initial-state_shift_in_r²SCAN_eV": 0.41, "of_which_the_change_from_the_perfect_film_eV": 0.32, "shift_with_the_hole_eV": {"r²SCAN": 0.4, "LAK": 0.4, "HSE06": 0.43}}], "other_atoms_within_4_Å": {"columns": "the atom (and its neighbours), its distance from the defect in Å, its initial-state shift in r²SCAN, and the change in that from the perfect film, in eV", "rows": ["Ga 43 (5 O, was 4 O) 2.15 0.18 0.16", "O 161 (Ga3, was InGa2) 2.36 0.35 0.12", "Ga 56 (5 O) 2.42 0.24 -0.08", "O 78 (In2Ga2) 2.55 0.14 0.35", "O 106 (Ga3, was InGa2) 2.58 -0.21 0.08", "Ga 54 (4 O) 2.84 0.13 0.26", "O 169 (In2Ga) 2.92 -0.05 0.20", "O 141 (InGa2) 3.04 0.19 -0.02", "O 171 (Ga3) 3.10 0.18 0.15", "O 155 (InGa2) 3.12 -0.13 -0.11", "O 110 (InGa2) 3.30 0.30 0.04", "Ga 67 (4 O) 3.38 0.18 0.06", "O 76 (In2Ga2) 3.41 0.44 0.04", "Ga 35 (5 O) 3.49 0.37 -0.01", "In 7 (5 O, was 6 O) 3.50 0.39 0.21", "O 75 (In4) 3.52 -0.19 0.32", "O 89 (In2Ga2) 3.93 0.21 0.27"]}, "initial-state_shifts_in_r²SCAN_of_the_cell's_107_O": {"mean_change_from_the_perfect_film_of_the_12_within_4_Å_eV": 0.09, "greatest_eV": {"here": 1.08, "at_the_same_sites_in_the_perfect_film": 1.09}, "number_over_+0.8_eV": {"here": 5, "at_the_same_sites_in_the_perfect_film": 3}}, "rough_addition_to_the_shifts_beside_the_defect_if_it_were_alone,_with_no_background_or_free_carriers,_as_a_point_charge_in_the_film's_calculated_static_permittivity_eV": 0.4, "mean_seconds_for_one_hole_on_16_vCPUs,_with_the_last_two_starting_from_r²SCAN's_orbitals": {"the start in PBEsol": 318, "r²SCAN": 520, "LAK": 596, "HSE06": 2766}, "run_times": ["r²SCAN ground state, with core levels and field gradients, in VASP, 2 runs (179 to 180 atoms): 645 to 759 s each on 16 vCPUs (AMD EPYC).", "single points with a core hole in r²SCAN, then LAK, then HSE06, in VASP, 2 runs (179 atoms): 3,868 to 4,534 s each on 16 vCPUs (Intel Xeon).", "LAK ground state, with core levels and field gradients, in VASP (179 atoms): 924 s on 16 vCPUs (AMD EPYC).", "HSE06 ground state, with core levels and field gradients, in VASP (179 atoms): 3,529 s on 16 vCPUs (Intel Xeon)."]}